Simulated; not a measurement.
{"formula": "Bi2MgSe4", "space_group": "R-3m", "property": "point defect", "of": {"defect": "Sn on Bi's site"}, "method": {"name": "HSE06 supercell at one k-point, with the atoms held where r²SCAN+rVV10 left them after a search in PBEsol, and corrected for its size", "program": "VASP 6.6.1, with our DFT code for the band gap and the permittivities, our DFT code for the step to the valence-band top, and pydefect 0.10.1 for the correction", "known_error": "Twenty donors' levels were 0.13 eV from measured ones on average, but the eight deeper than 0.1 eV were 0.3 off and the worst 1.2. Any check of this hybrid's levels against measurement, here or in the notes, used r²SCAN's step from the supercell's highest filled level to the valence-band top. None was repeated with the hybrid's own step, which is used here. That step is calculated in our DFT code, and is taken to be the same in VASP."}, "notes": ["Charges from +1 to −1 were calculated, in a supercell of 49 atoms whose images lie 10.8 Å apart. There, at one mean-value k-point, away from Γ, VASP relaxed nine defect structures with PBEsol, and then, with r²SCAN+rVV10, the best at each charge that the defect held. A relaxation stops, often at its first step in the second functional, once it is predicted to gain under 4 meV more in the first or 8 meV in the second, and that gain is counted. One that runs out of steps may have up to 50 meV left. The size correction (after Kumagai and Oba) uses a static permittivity of 14 to 53 by axis.", "Only the nearest neighbours are listed, so longer bonds may be left out.", "The remaining notes are on the crystal's structure and ground state.", "The ground state's two gaps alone don't show whether spin–orbit coupling has inverted the bands.", "Without spin–orbit coupling, the gap in r²SCAN+rVV10 of a compound of Pb, Bi or Po can be far wider than the real one, as it is in PbTe and Bi₂Te₃.", "With spin–orbit coupling a gap in r²SCAN+rVV10 is usually too narrow, unless the bands are inverted, so it needn't be nearer the real one than the gap without."], "values": {"host_band_gap_eV": 1.2, "stable_charges": [1, -1], "further_charges_may_be_stable": true, "transition_levels": [{"charges": "+1/-1", "above_valence_band_eV": 0.44, "below_conduction_band_eV": 0.76}]}, "structure": {"cell": {"a": 4.072, "c": 39.001}, "sites": [["Mg", "3a", 0, 0, 0], ["Bi", "6c", 0, 0, 0.4226], ["Se", "6c", 0, 0, 0.1296], ["Se", "6c", 0, 0, 0.2958]], "relaxed_in": "r²SCAN+rVV10", "starting_structure": "a guess, made by putting other elements into a known structure and scaling its cell"}, "ground_state": {"method": "r²SCAN+rVV10", "program": "our DFT code", "energy_above_hull_meV_per_atom": 12, "magnetic_order": "none"}, "notes_on_the_results": {"notes": ["VASP then ran HSE06 on three of the defect's structures and on the perfect cell, with the atoms held. Those are the states that were stable in r²SCAN or might become so, and the hybrid hasn't tested any other charge. The valence-band top is the perfect cell's highest level, moved by HSE06's own step from its k-point to the true top, and the gap of 1.2 eV is HSE06's by our DFT code. These values leave out spin–orbit coupling, which narrows the ground state's gap by 0.65 eV. The step from the perfect cell's highest filled level to the valence-band top is 0.39 eV, by two HSE06 runs in our DFT code on r²SCAN+rVV10's structures: the perfect supercell at its one k-point, and the crystal's own cell on a k-mesh. Having only one k-point shifts that level, usually downwards through the exact exchange, and counting the step from it cancels that error.", "As the Fermi level rises through the gap, the defect's charge goes from +1 to −1. (+1/−1) lies 0.44 eV above the valence-band top and 0.76 eV below the conduction-band bottom. It takes more than one electron at once, but there the charge 0 lies 0.09 eV higher, so near that a negative U isn't shown.", "Counting from the valence-band top, the study from r²SCAN+rVV10's energies, in the same gap, has (+1/−1) at 0.44 eV.", "At a charge of −1, it has 6 Se at 2.84 to 3.16 Å, where Bi had 6 Se at 2.83 to 3.10 Å. At a charge of +1, it has 6 Se at 2.69 to 2.86 Å, where Bi had 6 Se at 2.83 to 3.10 Å."]}, "run_times": {"this_property": ["Our DFT code, r²SCAN single point, 2 runs (7 atoms): 7 s (64 k-points) and 13 s (256 k-points) on 4 vCPUs (AMD EPYC).", "Our DFT code, r²SCAN single point with band energies, 2 runs (7 atoms, 64 k-points): 6 s (bands at 3 k-points) and 12 s (bands at 48 k-points) on 4 vCPUs (AMD EPYC).", "Our DFT code, HSE06 single point with band energies (7 atoms, 100 k-points, bands at 3 k-points): 56 s on 16 vCPUs (AMD EPYC).", "Our DFT code, r²SCAN single point with band energies (7 atoms, 98 k-points, bands at 4 k-points): 7 s on 4 vCPUs (AMD EPYC).", "Our DFT code, r²SCAN DFPT Γ-point phonons, permittivity and Born charges with their ground state (7 atoms, 128 k-points, 432-point k-mesh for the density and further k-points of its own for the field's response): 67 s on 16 vCPUs (AMD EPYC).", "pydefect, finite-size charge corrections, 11 runs: 2 to 4 s each on 4 vCPUs, summing to 26 s.", "Our DFT code, HSE06 single point of the perfect supercell for the step to the valence-band top (49 atoms, 1 k-point): 29 s on 16 vCPUs (Intel Xeon).", "Our DFT code, HSE06 single point with band edges for the step to the valence-band top (7 atoms, 98 k-points): 18 s on 16 vCPUs (Intel Xeon).", "Its runs, timed or not, include those on the perfect crystal, and the semilocal search for the defect's structures."]}}